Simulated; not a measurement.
{"formula": "La3Cu2Ag4", "space_group": "C2/m", "property": "optical response and colour of a metal", "method": {"name": "r²SCAN", "program": "dft", "known_error": "In our tests on 21 metals, its reflectance near 633 nm missed the measured one by 4 percentage points in the median, but by 19 to 28 in copper, TiN and AuAl₂, and in an earlier test by 38 in VN."}, "notes": ["The spectrum is that of independent particles, without local fields or spin–orbit coupling. The free electrons' damping isn't calculated, but taken as 0.1 eV. The transitions between bands are smeared by 0.1 eV, and their lifetimes, which would smooth peaks and dips, are left out.", "A reflectance is a flat surface's at normal incidence, and the colour is that of its mirror reflection in daylight. They and ε are means over polarisations. The film is free-standing and has that mean ε, and the sunlight is AM1.5G. The sphere is far smaller than the wavelength, and a value for a range is a mean over photon energy.", "r²SCAN puts the filled d bands of Cu and Ag too high, so any transitions from them begin too low, in a true metal by some tenths of an eV. r²SCAN misplaces the f levels of La, so the transitions from or to them are unreliable.", "The lowest plasmon is taken as the first energy at which ε₁ rises through zero with an ε₂ under 2, or under 5 if that zero is sharp. The strongest peak of energy loss can lie far higher. Over 8 eV ε₁ often grazes zero, so the plasmon can be many eV wide, and another zero could have counted. Its energy hasn't been tested against measurement."], "structure": {"cell": {"a": 11.101, "b": 4.602, "c": 8.882, "beta": 111.06}, "sites": [["La", "2a", 0, 0, 0], ["La", "4i", 0.3303, 0, 0.3399], ["Cu", "4i", 0.3943, 0, 0.7234], ["Ag", "4i", 0.0528, 0, 0.3799], ["Ag", "4i", 0.2815, 0, 0.9362]], "relaxed_in": "r²SCAN", "starting_structure": "a calculated one from the Alexandria database"}, "values": {"unscreened_plasma_energy_of_free_electrons_eV": 4.53, "least_unscreened_plasma_energy_over_polarisations_eV": 3.8, "polarisation_of_plasmon_and_onset": "in the direction in which the crystal conducts best", "lowest_plasmon_eV": 10.81, "interband_onset_eV": null, "reflectance_percent": {"450 nm": 45, "550 nm": 56, "633 nm": 70, "650 nm": 73}, "permittivity_at_633_nm": {"ε1": -9.3, "ε2": 7.3}, "interband_ε2": {"0.5 eV": 48, "0.75 eV": 45, "1 eV": 53, "1.25 eV": 40, "1.5 eV": 16, "2 eV": 6.9, "3 eV": 6.6, "5 eV": 4.0}, "plasmonic_quality_−ε1/ε2_at_633_nm": 1.3, "colour_CIELAB": {"L*": 81, "a*": 3, "b*": 12, "C*": 12}, "sunlight_absorbed_by_an_opaque_piece_percent": 32, "daylight_through_a_10_nm_film_percent": 45, "width_of_hyperbolic_range_eV": 0.0, "absorption_of_a_small_sphere_in_water_um2_per_um3": {"400 to 700 nm": 33, "700 to 1350 nm": 3.3}, "mean_interband_ε2_from_800_to_2500_nm": 41}, "ground_state": {"method": "r²SCAN", "program": "dft", "energy_above_hull_meV_per_atom": 25, "magnetic_order": "none"}, "notes_on_the_results": {"notes": ["The free electrons' plasma energy is 4.53 eV (4.9 along b, 4.8 at 25° from c and 3.8 at 46° from a). The plasmon is given for light polarised in the direction in which the crystal conducts best. That polarisation's ε₁ first rises through zero at 4.83 eV, but with an ε₂ of 4.1 that is too damped to count as a plasmon. With such a loss a zero counts only if its width is under a fifth of its energy, and this one's width is more than that energy. The lowest zero that is sharp, or has little loss, is the plasmon at 10.81 eV.", "Up to 8 eV, the mean ε₂ of the transitions between bands has a local peak of 6.0 at 5.9 eV. For light polarised in the direction in which the crystal conducts best, the ε₂ of the transitions between bands is already over 1 at 0.3 eV, the lowest energy that is looked at, so no onset is given. A clear window, in which it stays under 1 just above the plasmon, is looked for only where the plasmon lies under 5 eV.", "At 633 nm, depending on the polarisation, the reflectance runs from 64 to 73%, a contrast of 10 points by the unrounded values.", "Between 0.5 and 5 eV, a small sphere of it in water absorbs with its most prominent peak at 4.84 eV, where its cross-section for each volume is 77 μm² per μm³ and ε is −1.6 + 5.1i for the polarisation that absorbs most. The sphere's plasmon needs ε₁ near −3.5 and a small ε₂.", "From 4.78 eV to 6.03 eV, ε₁ is negative for one polarisation and positive for another, and that is the widest of several such stretches. But to count as hyperbolic it has to be larger in size than ε₂ in both, and no such range is 0.05 eV wide. Within that stretch it comes nearest at 5.73 eV, where ε is −1.3 + 5.1i at 48° from a and 1.6 + 6.6i at 27° from c."]}, "run_times": {"this_property": ["r²SCAN single point with independent-particle optics (9 atoms, 288 k-points, 171 bands, k·p interpolation between the k-points): 3.5 min on 4 vCPUs (AMD EPYC)."]}}